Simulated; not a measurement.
{"step": "Ir(EtCp)(chd)* → Ir(chd)* + (EtCp)*", "covered_by": "NH*, 9 in the cell, or 5.6 a nm²", "abbreviations": {"EtCp": "ethylcyclopentadienyl, C7H9", "chd": "1,3-cyclohexadiene, C6H8"}, "face": "Ir(111)", "about": "Part of a network of reactions for the thermal atomic layer deposition of Ir on itself. The slab was cut from the crystal at rev-vdW-DF2's lattice (a = 3.859 Å), and is 11.1 Å thick, with its lowest 67% of atoms held. In rev-vdW-DF2's tests of this slab with Cl, CO and an adatom, a finer k-mesh than the energies' moved an energy of adsorption by up to 0.02 eV (1.0%), a wider cell (where the site was the same) by 0.05 eV (2.3%), and more held layers by 0.06 eV (2.9%), where the percentages are of those energies' mean size.", "method": "Plane-wave PAW DFT in our DFT code. rev-vdW-DF2 made the structures and vibrations, from starts that learned potentials proposed, and r²SCAN+rVV10, optB88-vdW and RPBE are single points on those structures. optB88-vdW is close kin to rev-vdW-DF2, so their agreement shows little. RPBE has no dispersion, so it binds large fragments too weakly, to the slab and to each other. A star marks what is adsorbed. Energies are electronic, with no zero-point energy unless they say so. PET-MAD ran with D3 dispersion. The slab is Ir150, with its lowest 100 atoms held, in a cell of 1.61 nm² by 32.5 Å, with a dipole correction. Its k-mesh is 2×2 shifted for structures and 3×3 shifted for energies, which are extrapolated from a Gaussian smearing of 0.2 eV. Each energy had a search for lower electronic states. rev-vdW-DF2's also tested for a magnet, and the other methods have spin only where it found one. In a bond or a structure the slab's atoms are marked (s) and the layer's (l), and z is from the slab's highest atom under the layer alone. Atoms count as bonded within 1.22 times the sum of their covalent radii plus 0.1 Å, and hollows of different stacking aren't told apart. Wavenumbers are with the slab held still, so by the reduced mass the stretch of a bond to one of its atoms is too low, by up to about half where that atom is much the lighter. The layer is held still too, so the stretch of a heavy atom's bond to one of its light atoms can be several times too low. The layer's copies are spectators, and whatever the equation names is added to them. Every structure has that same count, which stay whole on the slab but are arranged anew, and its energy is taken against the layer alone, as its own search arranged it, which needn't be the lowest way. What is added can squeeze the spectators into the rest of a small cell, which can cost more than on a wide face at this coverage. Only a metal atom that is added, bare or in a complex, may bond to spectators, and not if one of its ligands is their like. Any other bond to one counts as another species, and so as another step. Whether such a layer would form, or last at a process's temperature, isn't tested here. Each reactant and product is at its lowest found, in a cell of its own with the whole layer. But Ir(EtCp)(chd)* was sought by landing the free molecule, so a lower form may lie behind a barrier. A path may pass through such a form, and the values still count from the given one.", "the_layer_alone_in_rev-vdW-DF2": {"copies_by_their_bonds": {"N to 3 Ir": 9}}, "search": "The learned potential PET-MAD began 64 scans, tried tops in 224 further arrangements of the spectators, and refined the lowest. DFT tried 2 of its lowest paths, and a lower one may exist. Moves between sites, of the spectators too, are taken to be faster than the step.", "known_errors": ["Against 15 barriers of small molecules on Ru, Rh, Ir and NiAl, derived from measurements (three are those of functionals that match molecular beams, one of them RPBE), the mean absolute error was 0.41 eV (46% of the mean size) in rev-vdW-DF2, 0.50 (55%) in r²SCAN+rVV10, 0.35 (39%) in optB88-vdW and 0.16 (18%) in RPBE. On average rev-vdW-DF2 put the 7 from the gas 0.56 eV (77%) too low, the 5 splittings on the surface 0.29 eV (31%) too low and the 3 recombinations 0.28 eV (22%) too high. In rev-vdW-DF2, 29 differences between them of over 0.2 eV (0.87 on average) were 58% off, and 86% had the right sign. So rev-vdW-DF2 missed our pass mark (0.2 eV and 25%, with differences under 50% off and 85% right in sign). RPBE met it. Trends between faces are barely tested. No measured case had a halogen, a precursor or a large ligand, or was on Mo or a silicide.", "In all 26 whole reactions that were checked against tabulated enthalpies (of metal halides, carbonyls and RuO₄), all four methods put the way from the gaseous precursor to the film too far uphill, by a mean 1.6 to 1.9 eV a molecule (47% to 57% of the mean size). Their spread doesn't show this error, and how it's shared among the steps is unknown.", "That check is of clean faces. Among spectators only two values were checked, water's binding among O on Ru and CO's barrier to burning among O on Rh (with 0.44 of a layer, against the measured 0.5), and the mean absolute error was 0.18 eV (20% of the mean size) in rev-vdW-DF2, 0.33 (37%) in r²SCAN+rVV10, 0.18 (21%) in optB88-vdW and 0.27 (30%) in RPBE. These are too few for a pass.", "A lower arrangement may exist. A fragment that is no step's reactant has seldom had such a start.", "Of 161 random states and tops on covered faces, a search twice as long from another seed found one lower by over 0.1 eV for 29 (18%), by 1.12 eV at most, and only a higher one for 25. It found one for 1 of the 2 that had none.", "In 14 random cases with no spin in the narrower cells, VASP's r²SCAN+rVV10 gave the saddles' heights over their two ends within 0.008 eV of this program's on average (1.0% of their mean size), and 0.04 eV at worst."], "outcome": "On the lowest proposed path DFT couldn't converge this step's saddle, so the barrier is only an estimate, which may be too high or too low. The top is no stationary point: DFT relaxed it with its reacting coordinates held where PET-MAD's path was highest, and with springs on any other bond within the adsorbate that was about to part. ", "top_above_the_reactants_eV": {"clean": {"rev-vdW-DF2": 0.42, "r²SCAN+rVV10": 0.38, "optB88-vdW": 0.55, "RPBE": 1.06}}, "top_above_the_free_molecule_eV": {"clean": {"rev-vdW-DF2": -0.87, "r²SCAN+rVV10": -1.33, "optB88-vdW": -0.84, "RPBE": 1.61}}, "in_rev-vdW-DF2": {"apart": {"Ir(EtCp)(chd)*": "no bond to the slab"}, "at_the_top": {"bonds_to_the_slab_Å": "none, and the nearest contact is 2.53 Å", "own_bonds_Å": {"C2–C6": 1.53, "C6–C9": 1.5, "Ir1–C10": 2.1, "C9–C10": 1.45, "Ir1–C12": 2.43, "C10–C12": 1.46, "C12–C14": 1.43, "C9–C16": 1.42, "C14–C16": 1.4, "Ir1–C18": 2.18, "Ir1–C20": 2.12, "C18–C20": 1.42, "Ir1–C22": 2.09, "C20–C22": 1.45, "C24–C27": 1.54, "Ir1–C30": 2.17, "C18–C30": 1.44, "C27–C30": 1.52}, "bader_charge_e": -0.09, "bader_charges_e": {"Ir1": 0.4, "C2": 0.03, "C6": 0.05, "C9": -0.06, "C10": -0.2, "C12": -0.13, "C14": -0.04, "C16": -0.06, "C18": -0.12, "C20": -0.1, "C22": -0.04, "C24": 0.05, "C27": 0.05, "C30": -0.1}, "work_function_eV": {"the_layer_alone": 3.59, "with_it": 3.83}, "wavenumbers_cm-1": "25i 26 28 40 45 58 69 83 98 111 131 146 158 198 204 246 295 356 369 402 421 442 510 571 576 597 624 657 719 754 772 780 810 815 833 839 849 861 867 880 890 942 967 989 995 1001 1004 1024 1040 1042 1050 1052 1090 1117 1158 1173 1217 1224 1235 1250 1293 1295 1309 1319 1349 1358 1373 1397 1409 1418 1425 1426 1430 1442 1443 1455 2870 2895 2911 2930 2942 2955 2971 2987 2992 2993 3001 3027 3044 3066 3089 3097 3115", "to_the_nearest_spectators_Å": ["H13–H(l) 1.95", "Ir1–H(l) 2.81", "H3–H(l) 2.85"]}}, "notes": ["Ir(EtCp)(chd)* is bound differently on the clean face (C to 1 Ir), so the two faces' values are of unlike states.", "On the clean face, the saddle's mode hardly changes the reacting Ir–C distance, so it's mainly another motion, such as a turn, a slide or an approach to the slab.", "In RPBE the reactant lies above the free molecule at this structure, so barriers and rates from that state mean little there."], "run_times": ["a search for a fragment's layers with the learned potential PET-MAD (200 atoms): 5,851 s on 16 vCPUs (AMD EPYC).", "anneals by molecular dynamics, and relaxations with a learned potential, and not DFT (168 atoms): 184 s on one shared H100.", "relaxations with a learned potential, and not DFT (168 atoms): 2 s on one shared H100.", "rev-vdW-DF2 relaxation of a slab in our DFT code, 4 runs (168 atoms): 226 to 295 s each on 16 vCPUs (AMD EPYC).", "a run of our DFT code that needed more memory, 3 runs (168 to 199 atoms): 299 to 329 s each on 16 vCPUs (AMD EPYC).", "rev-vdW-DF2 single point on a slab in our DFT code, with a search for lower electronic states, 3 runs (168 to 199 atoms): 982 to 1,170 s each on 32 vCPUs (AMD EPYC).", "a search for a fragment's poses with the learned potential PET-MAD (181 atoms): 1,815 s on 16 vCPUs (AMD EPYC).", "a search for a step's saddles with the learned potential PET-MAD, 2 runs (181 to 199 atoms): 5,127 to 14,910 s each on 16 vCPUs (AMD EPYC).", "a search for a fragment's poses among spectators with the learned potential PET-MAD (199 atoms): 1,048 s on 16 vCPUs (Intel Xeon).", "rev-vdW-DF2 search for a saddle and its ends in our DFT code, with the learned potential PET-MAD choosing the steps (199 atoms): 20,858 s on 16 vCPUs (Intel Xeon).", "r²SCAN+rVV10 single point on a slab in our DFT code, with a search for lower electronic states, 2 runs (168 to 199 atoms): 865 to 1,135 s each on 16 vCPUs (AMD EPYC, Intel Xeon).", "optB88-vdW single point on a slab in our DFT code, with a search for lower electronic states, 2 runs (168 to 199 atoms): 313 to 380 s each on 16 vCPUs (AMD EPYC, Intel Xeon).", "RPBE single point on a slab in our DFT code, with a search for lower electronic states, 2 runs (168 to 199 atoms): 285 to 379 s each on 16 vCPUs (AMD EPYC, Intel Xeon).", "rev-vdW-DF2 single point on a slab in our DFT code, with a search for lower electronic states (168 atoms): 105 s on 16 vCPUs (AMD EPYC).", "rev-vdW-DF2 force constants of an adsorbate by finite differences in our DFT code, 6 runs (199 atoms): 2,036 to 6,090 s each on 16 vCPUs (AMD EPYC, Intel Xeon)."]}